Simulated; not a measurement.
{"formula": "Y2AgNpO8", "space_group": "C2/m", "property": "effective masses", "method": {"name": "r²SCAN without spin–orbit coupling or phonons, as the bare bands' conductivity masses, averaged over each edge's carriers at 300 K", "program": "The DFT code and BoltzTraP2 26.3.1"}, "notes": ["A carrier's mass is the harmonic mean over directions.", "The distance to the next band is the least at one k-point, among the states within 0.1 eV of the edge.", "A density-of-states mass gives the effective density of states at 300 K, and can lie under the conductivity mass where a band isn't parabolic.", "Values are capped at 50 mₑ. A heavier mass is only rough, and the interpolation's noise can make it far too light.", "In reality an actinide's 5f bands are much changed by spin–orbit coupling and by correlation, which are left out, so the figures for any edge that is made of them are only a rough guide.", "Coordinates of k are in the reciprocal axes of the conventional cell.", "The remaining notes are on the crystal's structure and ground state.", "Where empty 5f levels set the gap, that in r²SCAN can be far narrower than a hybrid functional's, and we haven't tested it against measurement.", "With spin–orbit coupling a gap in r²SCAN is usually too narrow, so it needn't be nearer the real one than the gap without."], "caution": "Some of these results are doubtful; see the notes after them.", "values": {"electron_mass_mₑ": "over 50", "electron_masses_by_direction_mₑ": {"along b": 41, "at 2° from the normal to the bc plane": "over 50", "at 2° from c": "over 50"}, "electron_density_of_states_mass_mₑ": 29, "effective_density_of_conduction_states_at_300_K_per_cm3": 3.9e+21, "conduction_bottom_at": "zone-boundary point k = (1, 0, −0.5)", "distance_to_the_next_conduction_band_eV": 0.0, "hole_mass_mₑ": 3.5, "hole_masses_by_direction_mₑ": {"along b": 1.6, "at 20° from [10−1]": 7.2, "at 21° from the normal to the ab plane": 14}, "hole_density_of_states_mass_mₑ": 4.2, "effective_density_of_valence_states_at_300_K_per_cm3": 2.2e+20, "valence_top_at": "zone-boundary point k = (1, 0, 0)", "distance_to_the_next_valence_band_eV": 0.2}, "structure": {"cell": {"a": 7.295, "b": 6.758, "c": 7.069, "beta": 97.31}, "sites": [["Ag", "2a", 0, 0, 0], ["Y", "4i", 0.4641, 0, 0.2348], ["Np", "2c", 0, 0, 0.5], ["O", "4g", 0, 0.2958, 0], ["O", "4h", 0, 0.2944, 0.5], ["O", "4i", 0.1596, 0, 0.2525], ["O", "4i", 0.2119, 0, 0.6767]], "relaxed_in": "r²SCAN", "starting_structure": "a calculated one from the Alexandria database"}, "ground_state": {"method": "r²SCAN", "program": "dft", "energy_above_hull_meV_per_atom": 80, "magnetic_order": "none"}, "notes_on_the_results": {"notes": ["The conduction band comes within 0.02 eV of its bottom at the zone-boundary point k = (1, 0, 0) too.", "Electrons, whose edge lies at the zone-boundary point k = (1, 0, −0.5): 41.2 mₑ along b, 77 at 2° from the normal to the bc plane and 130 at 2° from c, with a harmonic mean of 67. Their band comes within 0.02 eV of that edge at the zone-boundary point k = (1, 0, 0), where the gap counts as direct. Their density-of-states mass, with all bands and valleys, is 28.9 mₑ. At the edge's own wavevector, the next band lies 0.01 eV higher. Among the states within 0.1 eV of the edge, that vertical distance falls to zero.", "HSE06 puts a band edge in another valley, so the masses may differ from these.", "The gap of these bands, 0.99 eV, is well under HSE06's with spin–orbit coupling, 2.19, so their edges may be other states than the real ones, or have other shapes."], "on_the_method": {"known_error": "We have no test on bands as narrow as its electrons' and holes', whose masses depend strongly on the functional, and whose real carriers often hop as small polarons."}}, "run_times": {"this_property": ["r²SCAN single point with band energies, 5 runs (12 atoms, 147 k-points): from 9 s (bands at 90 k-points) to 22 s (bands at 320 k-points) on 16 vCPUs (Intel Xeon), summing to 76 s.", "BoltzTraP2, band interpolation and Boltzmann transport (12 atoms, 5 bands, 571 irreducible k-points): 6 s on 4 vCPUs (AMD EPYC).", "Together these used 21 vCPU-minutes."]}}